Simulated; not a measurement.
{"property": "adsorption energy", "adsorbate": "BF3", "adsorbate_name": "boron trifluoride", "adsorbate_formula": "BF3", "surface": "TiN(111), with a full layer of NH in the places of the next N", "series": ["Adsorption of compounds of B on TiN(111), with a full layer of NH in the places of the next N, changing the ligands", "Adsorption of the compounds MF3 on TiN(111), with a full layer of NH in the places of the next N, changing the central atom M", "Adsorption of BF3 on NHx-ended nitrides, changing the nitride", "Adsorption of BF3 on TiN(111), changing how the surface is ended"], "definition": "The energy of the slab with one adsorbate, less those of the relaxed clean slab and the free adsorbate, so that a negative one means binding. It has no zero-point, thermal or spin–orbit term.", "method": "Plane-wave PAW DFT, with a dipole correction and Gaussian smearing of 0.2 eV, extrapolated to none. r²SCAN+rVV10 relaxed the slabs at a cutoff of 570 eV with a shifted 2×2 mesh, and their energies are single points with a shifted 3×3 mesh. rev-vdW-DF2 and vdW-DF2 each relaxed the lowest structure and its references again, with no search of its own (so a looser form may be lower in it) and with the slab scaled to its own lattice, at 510 eV (570 for vdW-DF2). The free adsorbate is in a box, at Γ with 0.01 eV of smearing. The DFT code's cutoffs are the middle of a smooth edge, and its single points have its search for lower electronic states. The slab's runs have no spin.", "slab": "The slab was cut from the bulk crystal, with 7 atomic layers, of which 4 are Ti. The lowest 3 are held at the bulk's places. A held layer of O covers its back. Its cell has 48 Ti, 48 N, 12 H and 12 O, and one adsorbate on one side, which is 1.08 per nm².", "search": "The learned potential PET-MAD with D3 and another learned potential proposed poses from 208 starts and 48 further moves. DFT took a few steps in 10 trials, and went on to relax 3. The search was for the whole molecule, and didn't look for its reactions, whose products may lie much lower. Starts were put in contact, so a barrier may lie between the gas and a structure here.", "known_errors": "This sort of face wasn't checked against measurements. On others r²SCAN+rVV10 mostly bound small adsorbates too strongly, with mean errors of 23% for atoms, radicals and CO on bare metals, 31% for other molecules there and 41% on bare conducting compounds. Against the RPA on its own structures, on Cu, Ru, Mo and TiN, r²SCAN+rVV10 bound molecules more strongly by 0.42 eV on average (44%, in 38 cases), and atoms and radicals by 0.45 eV (12%, in 17). rev-vdW-DF2 did so by 21% and 13%. In 70 random cases, two searches that were at least as thorough as this one differed by over 0.05 eV in five (by up to 1.2 eV, or about 50%), and in a sixth only one of them found a minimum with the molecule whole. So a lower structure is missed in a few per cent or more. In 25 cases, 1.3 to 2 times the area moved the energy by 0.02 eV on average (1%), and 0.19 at most. On ten metallic faces two more held layers moved CO's and O's energies by 0.06 eV on average (2%), and by 0.13 at most.", "notes": ["The full, ordered layer is an idealised ending."], "adsorption_energy_eV": {"r²SCAN+rVV10": -0.87, "rev-vdW-DF2": -0.72, "vdW-DF2": -0.33}, "agreement": "The 3 functionals agree on the sign. They span 0.54 eV, or 62% of r²SCAN+rVV10's value.", "log10_of_the_desorption_rate_per_s": {"about": "Only an estimate, which takes the binding energy for the barrier. Its prefactor of 1e16 per second is assumed, and could be off by two or three powers of ten. Each 0.1 eV of error in the energy is about another, and r²SCAN+rVV10 mostly binds too strongly, so the true rate is probably higher, and may lie outside the range. A reaction may come first.", "150 °C": {"r²SCAN+rVV10": 6, "range_over_the_functionals": [6, 12]}, "300 °C": {"r²SCAN+rVV10": 8, "range_over_the_functionals": [8, 13]}}, "in_r²SCAN+rVV10": {"geometry": {"about": "A bond here is a distance within 0.4 Å of the sum of two covalent radii, or 0.3 Å with H.", "binding": "Its B is bonded to 1 N of the surface. It accepts 2 hydrogen bonds. Within the slab 1 Ti–H bond formed.", "bonds_to_the_surface": {"adsorbate B (which had bonds to 3 F) to surface N (which had bonds to 1 H and 3 Ti)": {"ang": [1.59], "bond_index_ICOBI": [0.77]}}, "hydrogen_bonds_ang": [{"surface N–H···F": 2.0}, {"surface N–H···F": 2.0}], "height_of_its_lowest_B_over_the_outermost_N_ang": 1.77, "its_most_changed_bonds_free_and_adsorbed_ang": {"B–F": [[1.311, 1.409], [1.311, 1.399], [1.311, 1.398]]}, "angles_free_and_adsorbed_deg": {"at its bonded B": [[120.0, 120.0, 120.0], [109.2, 109.2, 109.5]]}, "largest_move_in_the_slab_but_for_H_ang": {"N": 0.2}, "shortest_distance_to_its_periodic_images_ang": 8.45}, "parts_of_the_energy_eV": {"straining_the_slab": 1.19, "straining_the_adsorbate": 1.97, "joining_the_two_in_those_shapes": -4.03}, "rVV10's_term_within_the_whole_eV": -0.24, "bader_charges_e": {"net_on_the_adsorbate's_atoms": -0.12, "at_its_closest_bonds_before_and_after": {"adsorbate B (which had bonds to 3 F)": [2.51, 2.47], "surface N (which had bonds to 1 H and 3 Ti)": [-1.45, -1.71]}}, "dipole_of_the_free_adsorbate_debye": 0.0, "work_function_clean_and_covered_eV": [2.49, 4.38], "vibrations": {"about": "Harmonic and unscaled. The slab is fixed but for atoms bonded to the adsorbate (unless 6.5 or more times as heavy as their partner), so some modes are partly the slab's. The zero-point change is with all of it fixed. The adsorbed list has only modes with over 12% of their kinetic energy on the adsorbate. Modes against the surface are rough, and those under 100 cm⁻¹ aren't listed.", "free_per_cm": [1465, 1461, 886, 684, 477, 476], "adsorbed_per_cm": [1071, 1068, 914, 891, 757, 596, 531, 469, 402, 289, 236, 205, 115], "change_of_zero_point_energy_on_adsorption_eV": 0.02}, "other_relaxed_structures": [{"binding": "Its B is bonded to 1 N of the surface. It accepts 4 hydrogen bonds. Within the slab 1 Ti–H bond formed.", "closest_bonds": ["adsorbate B (which had bonds to 3 F) to surface N (which had bonds to 1 H and 3 Ti), 1.59 Å"], "energy_from_the_same_zero_eV": -0.86}, {"binding": "No atom of it is within bonding distance of the surface, and it has no ordinary hydrogen bond.", "energy_from_the_same_zero_eV": -0.31}], "structure": {"about": "In Å, from the slab's nearest atom, with z along the outward normal.", "cell_ang": [[10.347, 0.0, 0.0], [-5.174, 8.961, 0.0], [0.0, 0.0, 27.0]], "adsorbate": ["B 0.10 -0.20 1.58", "F 1.44 -0.22 2.00", "F -0.54 0.92 2.15", "F -0.54 -1.36 2.00"], "nearest_atoms_of_the_slab": ["N 0.00 0.00 0.00", "H -0.48 0.91 0.12", "H -0.03 -2.87 0.79", "H 2.50 -1.40 0.78", "H -2.41 -1.51 0.79", "H 2.51 1.34 0.79", "H -2.51 1.42 0.81", "H 0.04 2.90 0.81", "N 0.02 -3.01 -0.22", "N 2.61 -1.51 -0.22", "N -2.57 -1.53 -0.21", "N 2.62 1.47 -0.21", "N -2.55 1.46 -0.21", "N 0.02 2.94 -0.21", "Ti 0.88 -1.50 -1.28", "Ti -1.74 -0.06 -1.32", "Ti 0.94 1.49 -1.32", "Ti -1.71 -3.02 -1.28", "Ti 3.49 -0.02 -1.28"]}}, "as_the_other_functionals_relaxed_it": {"rev-vdW-DF2": {"lattice_longer_by_percent": 0.1, "binding": "Its B is bonded to 1 N of the surface. It accepts 2 hydrogen bonds. Within the slab 2 Ti–H bonds formed.", "bond_from_its_B_to_N_ang": 1.6}, "vdW-DF2": {"lattice_longer_by_percent": 2.5, "bond_from_its_B_to_N_ang": 1.62}}, "orbital_levels_from_the_vacuum_eV": {"about": "An empty level within 1.2 eV of the vacuum is left out.", "r²SCAN+rVV10": {"free_adsorbate": {"highest_filled": -10.54}}}, "runs_below": "They are those on the slab with its adsorbate, and any that ran out of memory. The references' had like inputs, and are left out with their warnings. The first steps were stopped after six on purpose, which the DFT code can call a failure.", "run_times": ["relaxations with a learned potential, and not DFT (124 atoms): 27 s on one shared H100.", "search for poses with the learned potential PET-MAD-S 1.6.0 and D3 (124 atoms): 1,205 s on 16 vCPUs (AMD EPYC).", "r²SCAN+rVV10 first steps from several poses in the DFT code, 3 runs (124 atoms): 462 to 873 s each on 8 vCPUs (AMD EPYC).", "r²SCAN+rVV10 forces at displaced structures, for vibrations, in the DFT code (124 atoms): 2,332 s on 8 vCPUs (AMD EPYC).", "run in the DFT code that needed more memory: 578 s on 8 vCPUs (AMD EPYC).", "r²SCAN+rVV10 single point (124 atoms): 373 s on 16 vCPUs (AMD EPYC).", "r²SCAN+rVV10 single point, 2 runs (124 atoms): 445 to 520 s each on 8 vCPUs (AMD EPYC).", "rev-vdW-DF2 relaxation (124 atoms): 142 s on 8 vCPUs (AMD EPYC).", "rev-vdW-DF2 single point (124 atoms): 138 s on 8 vCPUs (AMD EPYC).", "vdW-DF2 relaxation (124 atoms): 223 s on 8 vCPUs (AMD EPYC).", "vdW-DF2 single point (124 atoms): 207 s on 8 vCPUs (AMD EPYC)."]}